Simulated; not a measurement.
{"subject": "4H-SiC with S on 1.56% of the Si sites (7.6×10²⁰ cm⁻³)", "series": ["Dopants on 1.56% of the Si sites of 4H-SiC (7.6×10²⁰ cm⁻³)", "S on Si in 4H-SiC"], "host": {"name": "4H-SiC", "space_group": "P6_3mc", "conventional_vectors_ang": {"a": [1.539, -2.665, 0.0], "b": [-3.078, 0.0, 0.0], "c": [0.0, 0.0, -10.077]}, "about": "Its lattice was relaxed beforehand in our DFT code, with r²SCAN.", "conduction_edge_at": "M", "valence_edge_at": "Γ"}, "cell": {"about": "One neutral dopant in a periodic cell with the undoped lattice, so the dopants form an ordered array, all of them substitutional, with no pairs, clusters or compensating defects. It doesn't show whether so much can be dissolved, or how much of it would be active in a real sample. In particular, one neutral dopant can't form a negative DX centre by taking another's electron.", "formula": "Si63C64S", "nearest_dopants_apart_ang": 10.1, "vectors_ang": [[0.0, 0.0, 10.077], [12.311, 0.0, 0.0], [-6.156, 10.662, 0.0]]}, "structure": {"method": "r²SCAN in VASP 6.6.1 (our patched build), on a k-mesh of 3×3×3, through Γ, with our own optimiser. PBEsol first relaxed 12 starts with no symmetry in a cell of 72 atoms: the dopant on each of the 2 distinct sites, and on the best one or two, with its neighbours moved out or in, with a bond broken in either of two ways, and shaken. r²SCAN then relaxed the lowest few there, each with the symmetry that it nearly had, and the best once more with no symmetry and a bond stretched. The lowest, and up to three others that might be lower at this concentration, were then relaxed in this cell. A form with less symmetry is taken only if it's lower by about 0.03 eV. In r²SCAN, a dopant whose valence differs from the replaced atom's began with a moment, and unless one is given lost it, or was lower without it. A hybrid's own relaxation, which wasn't run, might trap a carrier that this leaves free.", "known_error": "The search can miss a lower form for a dopant with two or more spare electrons. ", "site": "Si 2b, beside 4 C (hexagonal)", "point_group": "m", "keeps_the_site's_symmetry": false, "dopant's_move_ang": 0.6, "bonds_ang": ["C 1.791", "C 1.807", "C 1.807", "C 2.608"], "the_replaced_atom's_bonds_ang": ["C 1.886", "C 1.886", "C 1.886", "C 1.895"], "atoms_near_the_dopant_ang": ["S 0.000 0.000 0.000", "C 0.452 0.261 1.714", "C -1.093 1.176 -0.829", "C 0.472 -1.535 -0.829", "C 2.131 1.230 -0.864", "Si -2.619 0.260 -0.177", "Si -1.085 -2.398 -0.177", "Si -1.096 1.183 2.357", "Si 0.476 -1.541 2.357", "C -2.605 -1.504 -0.829", "C -2.606 0.284 1.712", "C -1.057 -2.398 1.712", "Si -1.016 2.970 -0.183", "Si 2.064 -2.365 -0.183", "Si -1.016 1.177 -2.737", "Si 0.512 -1.469 -2.737", "Si 2.054 1.186 2.271", "C -1.043 -0.602 -3.330", "C -1.041 2.944 1.706", "C 2.029 -2.374 1.706", "Si 2.057 1.187 -2.673", "Si 3.556 0.319 -0.223", "Si 2.055 2.920 -0.223", "Si -2.594 -1.498 2.332", "C 0.506 3.840 -0.827", "C 3.579 -1.481 -0.827", "C 2.042 -0.589 -3.344", "C 0.511 2.063 -3.344", "C 3.579 0.283 1.683", "C 2.035 2.958 1.683", "Si -2.592 -1.496 -2.711"], "other_forms": [{"energy_over_it_eV": 0.0, "site": "Si 2a, beside 4 C (quasi-cubic)", "point_group": "m", "keeps_the_site's_symmetry": false, "dopant's_move_ang": 0.24, "bonds_ang": ["C 1.808", "C 1.811", "C 1.811", "C 2.539"]}, {"energy_over_it_eV": 0.04, "site": "Si 2b, beside 4 C (hexagonal)", "point_group": "3m", "keeps_the_site's_symmetry": true, "dopant's_move_ang": 0.61, "bonds_ang": ["C 1.809", "C 1.809", "C 1.809", "C 2.605"]}], "notes": ["Another site or form lies close, and the other methods might prefer it."]}, "lattice_strain": {"method": "r²SCAN in VASP 6.6.1 (our patched build): the doped cell's stress, less the undoped cell's and corrected for the plane waves' cutoff and the forces left on its atoms, over the host's stiffness. This is the strain that would free the cell, to first order, averaged over the dopant's orientations. It includes the free carriers' own effect. The bands below are at the undoped lattice, and the gap's further change is the undoped host's under this strain, in r²SCAN.", "known_error": "Against measured lattices, for 17 dopants in Si, Ge, diamond, GaAs, GaSb and two oxides, the median error in the strain over the dopants' density was 0.25 Å³, or 9%, with every sign right, which passed our check. In those oxides, Nb's in SrTiO₃ was 1% too large, and Sn's in In₂O₃ 37% too small. It has no layered host.", "mean_linear_strain_percent": 0.065, "by_axis_percent": {"across c": 0.104, "along c": -0.013}, "linear_strain_over_the_dopants'_density_ang3": 0.85, "gap's_further_change_eV": 0.006}, "bands": {"method": "Each method is a self-consistent run in VASP 6.6.1 (our patched build) on the structure above, with a Gaussian smearing of 0.08 eV and no spin–orbit coupling. Our own script unfolds its orbitals by projecting them on the host's Bloch states. A doped cell's band edge is where most of the weight of the host's edge state has gone, so the dopant's own states may lie in the gap beyond it. Where the dopant splits degenerate states, an edge or valley is the mean of those that fold onto one k-point of the cell. Changes are from the same cell with no dopant, and an edge's own shift is against the mean potential at the cores of the host's atoms beyond the dopant's neighbours. A share on an atom is that of the weight within all the atoms' spheres. Carriers count as free where over half of their orbital (or 35%, if that gives a whole number of them) lies on the host's few states nearest the edge, or nearly all on its nearest dozen, and the edge itself holds some. Two filled orbitals that share one such state evenly count as one. The plane waves reach 430 eV, with the PAW files C_GW, S_GW and Si_GW. Levels are from the doped cell's valence edge, and their ranges are over the k-points that were run. The dopant's own are the states with over a quarter of their weight on it, within the energies that were looked at. For these levels, an edge that isn't well defined is taken as the undoped cell's, aligned by the potential at the cores, or, in a cell with no free carriers or partly filled band, as its lowest empty level, if that is higher.", "known_error": "Which of a dopant's carriers are bound, and its own levels, weren't checked against measurements, and one dopant in a cell can't be a mixture of charge states. Mo on 6.25% of In₂O₃'s In sites has no free electrons here in HSE06, though measured Mo-doped films have 2 to 5×10²⁰ cm⁻³. In our tests on F in ZnO and Al in Si, a cutoff of 620 eV with finer grids moved the meta-GGAs' change of gap, Fermi level and mass by at most 1%. For Al in 54 atoms of Si, a finer k-mesh moved HSE06's by 3%, 1% and under 1%. The array's shape matters. For 147 dopants in two shapes of cell, scaled to one concentration, r²SCAN's change of gap differed by a median of 0.012 eV (28% of it), and for one in ten by over 0.04 eV, or more than its own size.", "HSE06, a screened hybrid": {"k_mesh": "2×2×2, shifted off Γ", "spin": "It was run without spin.", "outcome": "It gives no free carriers.", "undoped_gap_eV": 3.136, "gap_change_eV": -0.059, "conduction_edge": {"shift_eV": -0.025, "weight_kept_percent": 70, "on_the_dopant_percent": 5.6, "split_between": [{"shift_eV": -0.084, "weight_percent": 23}, {"shift_eV": -0.029, "weight_percent": 30}, {"shift_eV": 0.048, "weight_percent": 26}, {"shift_eV": 0.318, "weight_percent": 7}]}, "valence_edge": {"shift_eV": 0.034, "weight_kept_percent": 88, "on_the_dopant_percent": 3.6, "split_between": [{"shift_eV": -0.365, "weight_percent": 8}, {"shift_eV": -0.018, "weight_percent": 48}, {"shift_eV": 0.112, "weight_percent": 36}]}, "gap_between_the_cell's_filled_and_empty_bands_at_the_k_points_run_eV": 1.712, "impurity_bands_in_the_gap": [{"mean_eV": 1.22, "range_eV": [1.11, 1.31], "filled_percent": 100, "on_the_dopant_percent": 22, "on_its_neighbours_percent": 40, "can_hold_electrons": 2}], "energies_looked_at_eV": [-1.1, 6.6], "notes": ["The cell's own gap is narrower than that between these edges, since other states lie between them."]}, "r²SCAN, a meta-GGA": {"k_mesh": "4×4×4, shifted off Γ", "spin": "It was run without spin.", "outcome": "It gives no free carriers.", "undoped_gap_eV": 2.605, "conduction_edge": {"note": "It isn't well defined, since the dopant spreads its weight over levels that lie well apart.", "split_between": [{"shift_eV": -0.147, "weight_percent": 15}, {"shift_eV": -0.029, "weight_percent": 30}, {"shift_eV": 0.012, "weight_percent": 16}, {"shift_eV": 0.067, "weight_percent": 18}]}, "valence_edge": {"shift_eV": 0.038, "weight_kept_percent": 87, "on_the_dopant_percent": 3.7, "split_between": [{"shift_eV": -0.335, "weight_percent": 9}, {"shift_eV": -0.018, "weight_percent": 48}, {"shift_eV": 0.125, "weight_percent": 35}]}, "gap_between_the_cell's_filled_and_empty_bands_at_the_k_points_run_eV": 1.194, "conduction_band_at_the_level_that_one_electron_for_each_dopant_would_reach": {"slope_over_the_undoped_band's": 1.03, "at_each_pair_of_k_points": [1.06, 1.0], "with_only_the_seven_nearest_put_down_to_the_array": 1.01, "with_the_array's_own_slowing": 1.04, "weight_kept_percent": 77, "on_the_dopant_percent": 2.9, "mostly_in_its_shell": "d", "on_the_replaced_atom_when_undoped_percent": 1.2}, "impurity_bands_in_the_gap": [{"mean_eV": 1.15, "range_eV": [1.03, 1.23], "filled_percent": 100, "on_the_dopant_percent": 23, "on_its_neighbours_percent": 39, "can_hold_electrons": 2}], "dopant's_own_levels": [{"shell": "s", "lies": "in the conduction band", "mean_eV": 2.64, "range_eV": [2.44, 2.78], "filled_percent": 0, "on_the_dopant_percent": 28}], "energies_looked_at_eV": [-1.1, 6.1]}, "TASK, a meta-GGA made for band gaps": {"k_mesh": "4×4×4, shifted off Γ", "spin": "It was run without spin.", "outcome": "It gives no free carriers.", "undoped_gap_eV": 2.955, "conduction_edge": {"note": "It isn't well defined, since the dopant spreads its weight over levels that lie well apart.", "split_between": [{"shift_eV": -0.169, "weight_percent": 14}, {"shift_eV": -0.028, "weight_percent": 31}, {"shift_eV": 0.025, "weight_percent": 20}, {"shift_eV": 0.099, "weight_percent": 17}]}, "valence_edge": {"shift_eV": 0.045, "weight_kept_percent": 86, "on_the_dopant_percent": 3.6, "split_between": [{"shift_eV": -0.345, "weight_percent": 9}, {"shift_eV": -0.017, "weight_percent": 48}, {"shift_eV": 0.144, "weight_percent": 34}]}, "gap_between_the_cell's_filled_and_empty_bands_at_the_k_points_run_eV": 1.454, "conduction_band_at_the_level_that_one_electron_for_each_dopant_would_reach": {"slope_over_the_undoped_band's": 0.99, "at_each_pair_of_k_points": [1.01, 0.97], "with_only_the_seven_nearest_put_down_to_the_array": 0.97, "with_the_array's_own_slowing": 1.01, "weight_kept_percent": 88, "on_the_dopant_percent": 2.8, "mostly_in_its_shell": "d", "on_the_replaced_atom_when_undoped_percent": 1.1}, "impurity_bands_in_the_gap": [{"mean_eV": 1.2, "range_eV": [1.08, 1.29], "filled_percent": 100, "on_the_dopant_percent": 24, "on_its_neighbours_percent": 39, "can_hold_electrons": 2}], "dopant's_own_levels": [{"shell": "s", "lies": "in the conduction band", "mean_eV": 2.95, "range_eV": [2.76, 3.1], "filled_percent": 0, "on_the_dopant_percent": 29}], "energies_looked_at_eV": [-1.0, 6.4]}, "LAK, a meta-GGA made for gaps and bonding": {"k_mesh": "4×4×4, shifted off Γ", "spin": "It was run without spin.", "outcome": "It gives no free carriers.", "undoped_gap_eV": 3.008, "gap_change_eV": -0.041, "conduction_edge": {"shift_eV": 0.001, "weight_kept_percent": 69, "on_the_dopant_percent": 2.2, "split_between": [{"shift_eV": -0.214, "weight_percent": 10}, {"shift_eV": -0.021, "weight_percent": 50}, {"shift_eV": 0.065, "weight_percent": 18}, {"shift_eV": 0.534, "weight_percent": 7}]}, "valence_edge": {"shift_eV": 0.043, "weight_kept_percent": 86, "on_the_dopant_percent": 3.9, "split_between": [{"shift_eV": -0.333, "weight_percent": 10}, {"shift_eV": -0.017, "weight_percent": 48}, {"shift_eV": 0.137, "weight_percent": 34}]}, "gap_between_the_cell's_filled_and_empty_bands_at_the_k_points_run_eV": 1.431, "conduction_band_at_the_level_that_one_electron_for_each_dopant_would_reach": {"slope_over_the_undoped_band's": 1.03, "at_each_pair_of_k_points": [1.06, 1.01], "with_only_the_seven_nearest_put_down_to_the_array": 1.02, "with_the_array's_own_slowing": 1.05, "weight_kept_percent": 78, "on_the_dopant_percent": 2.5, "mostly_in_its_shell": "d", "on_the_replaced_atom_when_undoped_percent": 1.2}, "impurity_bands_in_the_gap": [{"mean_eV": 1.25, "range_eV": [1.14, 1.32], "filled_percent": 100, "on_the_dopant_percent": 23, "on_its_neighbours_percent": 41, "can_hold_electrons": 2}], "dopant's_own_levels": [{"shell": "s", "lies": "in the gap", "mean_eV": 2.93, "range_eV": [2.75, 3.07], "filled_percent": 0, "on_the_dopant_percent": 29}], "energies_looked_at_eV": [-1.1, 6.5], "notes": ["The cell's own gap is narrower than that between these edges, since other states lie between them."]}, "agreement": "The methods agree on the number of free carriers. At the undoped lattice the gap narrows in HSE06 and LAK."}, "run_times": ["PBEsol relaxation of a doped cell in VASP, 12 runs (72 atoms): 183 to 726 s each on 8 vCPUs (AMD EPYC, Intel Xeon).", "r²SCAN relaxation of a doped cell in VASP, 9 runs (72 to 128 atoms): 399 to 1,622 s each on 32 vCPUs (AMD EPYC, Intel Xeon).", "r²SCAN bands of the doped cell in VASP (128 atoms): 1,514 s on 32 vCPUs (Intel Xeon).", "r²SCAN stress of the doped cell in VASP (128 atoms): 1,187 s on 32 vCPUs (AMD EPYC).", "r²SCAN stress of the undoped cell in VASP (128 atoms): 677 s on 32 vCPUs (AMD EPYC).", "r²SCAN bands of the undoped cell in VASP (128 atoms): 882 s on 32 vCPUs (AMD EPYC).", "TASK bands of the doped cell in VASP (128 atoms): 1,363 s on 32 vCPUs (AMD EPYC).", "TASK bands of the undoped cell in VASP (128 atoms): 765 s on 32 vCPUs (AMD EPYC).", "LAK bands of the doped cell in VASP (128 atoms): 1,843 s on 32 vCPUs (AMD EPYC).", "LAK bands of the undoped cell in VASP (128 atoms): 744 s on 32 vCPUs (Intel Xeon).", "HSE06 bands of the doped cell in VASP (128 atoms): 6,648 s on 32 vCPUs (AMD EPYC).", "HSE06 bands of the undoped cell in VASP (128 atoms): 5,577 s on 32 vCPUs (AMD EPYC)."]}